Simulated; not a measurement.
{"property": "adsorption energy", "adsorbate": "WF6", "adsorbate_name": "tungsten hexafluoride", "adsorbate_formula": "F6W", "surface": "bare hexagonal La₂O₃(0001)", "series": ["Adsorption of compounds of W on bare hexagonal La₂O₃(0001), changing the ligands", "Adsorption of the compounds MF6 on bare hexagonal La₂O₃(0001), changing the central atom M", "Adsorption of WF6 on bare oxides, changing the oxide", "Adsorption of WF6 on hexagonal La₂O₃(0001), changing how the surface is ended"], "definition": "The energy of the slab with one adsorbate, less those of the relaxed clean slab and the free adsorbate, so that a negative one means binding. It has no zero-point, thermal or spin–orbit term.", "method": "Plane-wave PAW DFT, with a dipole correction and Gaussian smearing of 0.01 eV, extrapolated to none. r²SCAN+rVV10 relaxed the slabs at a cutoff of 570 eV with the Γ point. rev-vdW-DF2, RPBE-D3, HSE06-D3 and ωB97M-V are self-consistent single points on those structures, at 510 eV (570 for ωB97M-V). D3 is the dftd3 library's, with zero damping for RPBE and Becke–Johnson damping for HSE06. The free adsorbate is in a box, at Γ. The DFT code's cutoffs are the middle of a smooth edge, and its single points have its search for lower electronic states. The slab's runs have no spin, and that with the adsorbate was tested for a magnetic state.", "slab": "The slab was cut from the bulk crystal, with 2 layers of five planes, of which the lowest is held. Its back is bare and relaxed. Its cell has 54 O and 36 La, and one adsorbate on one side, which is 0.83 per nm².", "search": "The learned potential PET-MAD with D3 and another learned potential proposed poses from 240 starts and 48 further moves. DFT took a few steps in 9 trials, and went on to relax 3. The search was for the whole molecule, and didn't look for its reactions, whose products may lie much lower. Starts were put in contact, so a barrier may lie between the gas and a structure here.", "known_errors": "Against 25 measured energies of small molecules on bare MgO, TiO₂ and ZnO, r²SCAN+rVV10 passed our check. It missed them by 0.12 eV on average (20% of their mean), always binding too strongly, and changes between like cases by 0.08 eV (23%). The other methods' errors in the energies were 9% in rev-vdW-DF2, 17% in RPBE-D3, 24% in HSE06-D3 and 19% in ωB97M-V. None of those adsorbates had F or W, so this case counts as unchecked. In 76 adsorptions of molecules on silicon and, less often, its oxide and nitride, mostly weak ones, the mean differences from our values corrected to CCSD(T) were 8% (0.05 eV) for r²SCAN+rVV10, 10% for rev-vdW-DF2, 12% for ωB97M-V, 15% for RPBE-D3 and 17% for HSE06-D3. In 70 random cases, two searches that were at least as thorough as this one differed by over 0.05 eV in five (by up to 1.2 eV, or about 50%), and in a sixth only one of them found a minimum with the molecule whole. So a lower structure is missed in a few per cent or more. In 25 cases, 1.3 to 2 times the area moved the energy by 0.02 eV on average (1%), and 0.19 at most. In 27 cases on nine crystalline faces, a slab half as thick again moved it by 0.01 eV on average (1%) and 0.08 at most, but on rutile TiO₂(110) the thickness moved it by up to 0.3 eV (12%).", "adsorption_energy_eV": {"r²SCAN+rVV10": -2.81, "rev-vdW-DF2": -2.25, "RPBE-D3": -1.76, "HSE06-D3": -2.89, "ωB97M-V": -2.86}, "agreement": "The 5 functionals agree on the sign. They span 1.13 eV, or 40% of r²SCAN+rVV10's value.", "in_r²SCAN+rVV10": {"geometry": {"about": "A bond here is a distance within 0.4 Å of the sum of two covalent radii, or 0.3 Å with H.", "binding": "Its W is bonded to 1 O of the surface; 2 of its F are each bonded to 2 La of the surface; 1 of its F is bonded to 1 La of the surface. Within the slab 1 La–O bond opened.", "bonds_to_the_surface": {"adsorbate W (which had bonds to 6 F) to surface O (which had bonds to 3 La)": {"ang": [1.77], "bond_index_ICOBI": [1.4]}, "adsorbate F (which had bonds to 1 W) to surface La (which had bonds to 6 O)": {"ang": [2.5, 2.52, 2.56, 2.58, 2.98], "bond_index_ICOBI": [0.25, 0.23, 0.22, 0.22, 0.09]}}, "height_of_its_lowest_F_over_the_outermost_O_ang": 0.75, "its_most_changed_bonds_free_and_adsorbed_ang": {"W–F": [[1.838, 2.124], [1.838, 2.123], [1.838, 1.911], [1.838, 1.878]]}, "largest_move_in_the_slab_but_for_H_ang": {"O": 1.85}, "shortest_distance_to_its_periodic_images_ang": 8.15}, "parts_of_the_energy_eV": {"straining_the_slab": 3.72, "straining_the_adsorbate": 4.71, "joining_the_two_in_those_shapes": -11.24}, "rVV10's_term_within_the_whole_eV": -0.41, "bader_charges_e": {"net_on_the_adsorbate's_atoms": -0.67, "at_its_closest_bonds_before_and_after": {"adsorbate W (which had bonds to 6 F)": [3.51, 3.35], "surface O (which had bonds to 3 La)": [-1.38, -1.07], "adsorbate F (which had bonds to 1 W)": [-0.58, -0.76], "surface La (which had bonds to 6 O)": [2.09, 2.14]}}, "dipole_of_the_free_adsorbate_debye": 0.0, "shift_of_the_vacuum_level_on_adsorption_eV": 1.26, "other_relaxed_structures": [{"binding": "Its W is bonded to 1 O of the surface; 4 of its F are each bonded to 1 La of the surface.", "closest_bonds": ["adsorbate W (which had bonds to 6 F) to surface O (which had bonds to 3 La), 1.83 Å", "adsorbate F (which had bonds to 1 W) to surface La (which had bonds to 6 O), 2.60 Å"], "energy_from_the_same_zero_eV": -2.69}], "structure": {"about": "In Å, from the slab's nearest atom, with z along the outward normal.", "cell_ang": [[11.786, 0.0, 0.0], [-5.893, 10.207, 0.0], [0.0, 0.0, 31.0]], "adsorbate": ["W 0.13 1.17 1.32", "F 0.29 0.22 2.90", "F 1.21 2.27 -0.14", "F 0.25 2.88 2.08", "F -1.66 0.89 1.84", "F 1.99 0.77 1.43", "F -1.13 2.27 0.01"], "nearest_atoms_of_the_slab": ["O 0.00 0.00 0.00", "La 0.01 3.97 -1.53", "La 2.14 0.38 -1.52", "La -2.05 0.42 -1.53", "O 1.88 2.67 -3.02", "O 2.00 5.05 -1.01", "O -1.75 2.63 -2.95", "O 4.04 1.61 -1.06", "O -1.96 5.04 -1.00", "O -3.95 1.61 -1.01", "La 3.96 3.89 -1.49", "La -3.93 3.89 -1.48", "O 2.05 -1.87 -1.01"]}}, "orbital_levels_from_the_vacuum_eV": {"about": "A thin slab's edges differ from a thick crystal's, and may be those of either face. An empty level within 1.2 eV of the vacuum is left out.", "r²SCAN+rVV10": {"clean_slab_over_the_whole_zone": {"highest_filled": -5.74, "lowest_empty": -1.34}, "free_adsorbate": {"highest_filled": -11.17, "lowest_empty": -5.23}, "clean_slab_on_the_mesh": {"highest_filled": -5.81, "lowest_empty": -1.34}, "with_the_adsorbate_on_the_mesh": {"highest_filled": -7.03, "lowest_empty": -4.07, "shares_of_those_on_the_adsorbate": [0.0, 0.82]}}, "HSE06": {"clean_slab_over_the_whole_zone": {"highest_filled": -6.36}, "free_adsorbate": {"highest_filled": -12.37, "lowest_empty": -4.98}, "clean_slab_on_the_mesh": {"highest_filled": -6.44}, "with_the_adsorbate_on_the_mesh": {"highest_filled": -7.72, "lowest_empty": -3.75, "shares_of_those_on_the_adsorbate": [0.0, 0.82]}}}, "runs_below": "They are those on the slab with its adsorbate, and any that ran out of memory. The references' had like inputs, and are left out with their warnings. The first steps were stopped after six on purpose, which the DFT code can call a failure.", "run_times": ["relaxations with a learned potential, and not DFT (97 atoms): 67 s on one shared H100.", "search for poses with the learned potential PET-MAD-S 1.6.0 and D3 (97 atoms): 665 s on 16 vCPUs (Intel Xeon).", "r²SCAN+rVV10 first steps from several poses in the DFT code, 3 runs (97 atoms): 113 to 242 s each on 8 vCPUs (AMD EPYC).", "r²SCAN+rVV10 relaxation, 3 runs (97 atoms): 40 to 116 s each on 8 vCPUs (AMD EPYC).", "r²SCAN+rVV10 single point, 2 runs (97 atoms): 189 to 216 s each on 8 vCPUs (AMD EPYC).", "rev-vdW-DF2 and RPBE single points (97 atoms): 58 s on 8 vCPUs (AMD EPYC).", "HSE06 single point (97 atoms): 12 s on one H200.", "ωB97M-V single point (97 atoms): 22 s on one H200."]}